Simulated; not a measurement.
{"defect": "a vacancy of O", "passivant": "N", "place": "0.8 Å into the Si from interface 1, Si(001) under SiO₂", "stack": "SiO₂ on Si(001) (model 2)", "series": ["the passivants of one O vacancy (at O238, a vacancy of O) in a stack of SiO₂ on Si(001) (model 2), by the passivant"], "model": "The clean cell has 257 atoms and is 12.2 × 12.2 Å in the plane. It repeats 18 Å of Si and 12 Å of amorphous SiO₂, with no vacuum. In the plane the Si has r²SCAN's lattice constant (a = 5.444 Å). The film is one small, fully bonded network of about 2.2 g/cm³, which stands in for the glass. The channel's atoms with one, two and three bonds to O number 5, 4 and 3 at interface 1, and 3, 4 and 5 at interface 2. The cell is one of 48 networks that were annealed by switching bonds under a model of springs, with six H atoms on chosen sorts of site. The learned potential PET-MAD relaxed the lowest, and r²SCAN chose among eight for a low energy, a clean gap, a small field in the channel and a usual density. The cell was aged until 47 anneals and pushes with PET-MAD proposed nothing that r²SCAN put 0.01 eV lower. r²SCAN then relaxed its atoms and its period. A real interface has many local structures, and this is only one.", "method": "Plane-wave PAW DFT in our DFT code, with waves that fade out about a cutoff of 510 eV and end at 561, the one k-point (¼, ¼, ¼) and 0.01 eV of Gaussian smearing. The meta-GGA r²SCAN and the screened hybrid HSE06 each relaxed all the atoms, at a fixed lattice. The learned potential PET-MAD, which knows no charge, relaxed 46 starts of the bare defect and 46 with the passivant, and proposed their forms. Rough neutral single points, and then the relaxed states' orbitals, suggested which charges could be stable with the Fermi level between about -1.6 and 2.7 eV on HSE06's scale below. No charge past ±4 was tried, nor past ±2 in a cell that differs from the clean one only by an O atom or an added H. r²SCAN relaxed the likeliest forms, and any that were built by rule, with the charge +2, +1, 0, −1 or −2 when bare and +3, +2, +1, 0 or −1 with the passivant. In each charge that the bare defect or the passivated one held, it also relaxed any new form among the lowest two that another learned potential found from those forms and 32 or more distortions. For the bare and the passivated defect that search had two rounds, whose starts and forms are counted together, repeats included. The second had more and other distortions, and handed up to twice as many forms to r²SCAN. HSE06 relaxed the lowest of them, and further starts. Each charge's lowest state was then solved again with a free spin and a search for lower electronic states. A charge counts only if it stays at the defect, and its periodic images are removed by this study's own solution of Komsa and Pasquarello's model for layered dielectrics. The single points are only of the charges that HSE06 holds. So small a cell can't show a shallow level. A layer's band edges are calculated apart, in the same functional on a k-mesh, and lined up by the potential at its inner atoms. They are the bulk material's, and lack a thin layer's confinement, though a monolayer's are those of the lone sheet. A crystal's have r²SCAN's shift from spin–orbit coupling, which nothing else has, and a glass's lie in the tails of its bands. No energy has vibrations or temperature.", "known_errors": "Against 10 measured activation energies of H₂'s reaction with dangling bonds and of the H's loss, with zero-point terms, HSE06 was 0.35 eV off on average (16% of their size). That missed our marks, but beat predicting no change between like cases. The others' mean misses were: HISS 0.36 eV (17%), r²SCAN 0.39 eV (18%). At the Si and Ge of a channel, its barriers counted from H₂ in the gas were on average 0.33 eV too low (21%), and its energies to free an H atom 0.48 eV too high (18%). Some of the measured barriers count from H₂ dissolved in the oxide, which could move that first error by 0.1 eV (6%) either way. Those are all in Si, SiGe, SiC or SiO₂, and no other material's, passivant's or step's energy was checked. r²SCAN's anharmonic X–H stretches were on average 2.6% from 12 measured ones, some of them on free surfaces. That failed our check, as it did no better between like cases than predicting no change. Against 10 measured levels of dangling bonds at Si and SiC under SiO₂, HSE06 was 0.58 eV off on average (28% of the gap). That failed our check, as it did no better between like cases than predicting no change. On Si its +1/0 levels were on average 0.31 eV too low (28%), and its 0/−1 levels 0.13 eV too high (12%). On SiC those of a C adatom over a second-layer C, which may not be the measured centre, were 2.01 eV too high (62%). Against 46 measured levels of main-group defects in bulk crystals, placed in the middle of such stacks' channels, HSE06 gave a value for 43, and was 0.13 eV off on average (7% of the gap). That missed our marks, but beat predicting no change between like cases. Against 24 measured levels of transition metals placed likewise, HSE06 was 0.18 eV off on average (13% of the gap). That passed our check. Against 9 measured levels in insulators, which are less surely assigned, HSE06 gave a value for 7, and was 0.54 eV off on average (8% of the insulator's calculated gap), mostly too low. That missed our marks, but beat predicting no change between like cases. Against 36 measured valence offsets at insulators, HSE06 was 0.73 eV off on average (36% of their size), mostly too low. That missed our marks, but beat predicting no change between like cases. HSE06's isotropic hyperfine couplings were a median of 22% from 9 measured ones. That missed our marks, but beat predicting no change between like cases. This stack's HSE06 barrier for holes from Si into amorphous SiO₂, as a mean over its interfaces, is 0.73 eV (16%) under the median of 4 laboratories' measurements. This stack's HSE06 barrier for electrons from the valence edge of Si into amorphous SiO₂, as a mean over its interfaces, is 0.51 eV (12%) under the median of 2 laboratories' measurements. A 4×4 k-mesh moved r²SCAN's formation energies of seven defects by up to 0.03 eV (about 1%) in a stack on Si that is 12 Å wide, and a Si vacancy's by 0.18 eV (about 5%) in one of 11 Å. The search for forms had one round unless the method says two, and it can miss a lower one, above all in a glass. After one round, a harder search put some charge over 0.1 eV lower in r²SCAN in 18 of 70 random defects, by 0.55 eV on average (19% of those formation energies) and up to 1.3. After two, a third round did so in 8 of 50 others, by 0.47 eV on average (23% of those formation energies) and up to 1.0. A state with fewer than two unpaired electrons had our DFT code's light search for lower electronic states, and its standard one lowered none of 180 such states. In 139 defects, VASP's r²SCAN levels on the same structures differed by 0.02 eV on average (0.8% of the first layer's HSE06 gap). In 73 cases drawn at random, a wider search from another seed found a passivated form over 0.1 eV lower in r²SCAN for 21, by up to 3.44 eV (74% of its binding energy). In 69 cases, VASP's r²SCAN binding energy on the same structures differed by 0.03 eV on average (0.5%).", "notes": ["Bare: Other charges were tried only in r²SCAN, which gave none that HSE06 took up. This cell can't show a shallow level.", "With the passivant: In HSE06 these atoms have left their sites in the clean stack, by up to 2.5 Å: in charge +1, 0 and −1, N258. The energies and levels of such a charge include that rearrangement.", "With the passivant: In charge +1 it lies 2.5 Å into the Si from interface 1, Si(001) under SiO₂.", "With the passivant: In charge 0 it lies 2.5 Å into the Si from interface 1, Si(001) under SiO₂.", "With the passivant: At a level outside the gap of Si, one of the two charges would in time give its carrier to those bands. It stays at the defect here, since this thin cell's gap is wider or its own atoms hold it."], "conventions": "Edges, levels and orbitals count from each functional's own valence edge of Si, where that layer comes nearest to the bare defect. A built-in field makes that edge vary with depth, which moves any energy that changes the charge. A binding energy is what it takes to remove the passivant, and a reaction energy is negative where passivation gives energy off. An energy at an edge or at mid-gap has the Fermi level there in Si, and each defect in its lowest held charge. Atoms keep their numbers in the clean stack, added ones follow those, and z runs across the layers. Each near atom is at its periodic image nearest the defect, so a bond may cross the cell's edge. An IAO charge is an atom's charge in our DFT code's intrinsic atomic orbitals.", "band_edges_eV": {"HSE06": {"Si": {"valence": 0.0, "conduction": 1.13}, "amorphous SiO₂": {"valence": -3.76, "conduction": 3.71}}, "HISS": {"Si": {"valence": 0.0, "conduction": 1.41}, "amorphous SiO₂": {"valence": -4.24, "conduction": 4.3}}, "TASK": {"Si": {"valence": 0.0, "conduction": 1.0}, "amorphous SiO₂": {"valence": -3.48, "conduction": 5.02}}, "r²SCAN": {"Si": {"valence": 0.0, "conduction": 0.76}, "amorphous SiO₂": {"valence": -3.16, "conduction": 3.2}}, "G₀W₀ from HSE06, in the bulk crystal, on HSE06's scale, with no like correction to the defect's levels": {"known_error": "G₀W₀'s edges aren't shown to be better than the hybrids'. It has no vertex terms or vibrations, its gap of Si is 1.41 eV, or 26% over the 1.12 measured at room temperature, and a start from r²SCAN made seven crystals' gaps 6 to 15% narrower.", "Si": {"valence": -0.55, "conduction": 0.86}}}, "binding_energy_eV": {"against a free N atom": {"with both in charge 0": {"HSE06": 5.71, "HISS": 5.77, "r²SCAN": 5.79}, "at the valence edge": {"HSE06": 6.27, "HISS": 6.48, "r²SCAN": 6.04}, "at mid-gap": {"HSE06": 5.71, "HISS": 5.77, "r²SCAN": 5.79}, "at the conduction edge": {"HSE06": 5.71, "HISS": 5.77, "r²SCAN": 5.79}}}, "effect on the gap of Si": {"bare, it is neutral across the gap; with the passivant, it has a deep level in the gap": ["HSE06", "HISS", "TASK", "r²SCAN"]}, "lowest_held_charges_as_the_Fermi_level_rises_through_that_gap": {"bare": {"HSE06": ["0"], "HISS": ["0"], "TASK": ["0"], "r²SCAN": ["0"]}, "passivated": {"HSE06": ["+1", "0"], "HISS": ["+1", "0"], "TASK": ["+1", "0", "−1"], "r²SCAN": ["+1", "0"]}}, "charge_transition_levels_eV": {"bare": "No deep level was found.", "passivated": {"+1/0": {"HSE06": 0.56, "HISS": 0.71, "TASK": 0.32, "r²SCAN": 0.25}}}, "agreement_of_the_functionals": {"spread_of_the_binding_energy_at_mid-gap": "0.08 eV, or 1% of HSE06's binding energy", "all_give_the_reaction_with_the_elements_one_sign": true}, "bare_at_mid-gap_in_HSE06": [{"charge": "0", "net_spin_moment_mu_B": 0, "atoms": [{"atom": "Si5", "bonds_angstrom": {"O226": 1.641, "Si111": 2.443, "Si128": 2.445, "Si120": 2.478}, "bond_angles_degrees": [98.3, 110.1, 110.7, 111.8, 112.5, 112.8], "iao_charge": 0.57, "iao_charge_in_the_clean_stack": 1.03}, {"atom": "Si128", "bonds_angstrom": {"Si131": 2.334, "Si119": 2.346, "Si114": 2.385, "Si5": 2.445}, "bond_angles_degrees": [94.9, 98.4, 105.4, 108.9, 113.0, 136.3], "iao_charge": -0.15, "iao_charge_in_the_clean_stack": 0.49}], "distances_across_the_defect_angstrom": {"Si5–Si128": 2.45}, "new_bonds_angstrom": {"Si5–Si128": 2.45}, "largest_move_of_a_host_atom_angstrom": {"within 5 Å": 0.74, "beyond": 0.49}, "included_correction_for_periodic_images_eV": 0.0}], "passivated_in_HSE06": [{"charge": "+1", "net_spin_moment_mu_B": 0, "atoms": [{"atom": "N258", "bonds_angstrom": {"Si120": 1.666, "Si5": 1.769, "Si109": 1.807}, "bond_angles_degrees": [108.9, 119.2, 131.1], "iao_charge": -1.06}, {"atom": "Si5", "bonds_angstrom": {"O226": 1.621, "N258": 1.769, "Si111": 2.382, "Si128": 2.386}, "bond_angles_degrees": [101.2, 107.2, 107.2, 112.1, 113.1, 115.7], "iao_charge": 0.98, "iao_charge_in_the_clean_stack": 1.03}, {"atom": "Si120", "bonds_angstrom": {"O256": 1.6, "N258": 1.666, "Si107": 2.313}, "bond_angles_degrees": [117.9, 118.4, 123.4], "iao_charge": 1.22, "iao_charge_in_the_clean_stack": 0.48}, {"atom": "Si109", "bonds_angstrom": {"N258": 1.807, "Si119": 2.314, "Si91": 2.355, "Si98": 2.387}, "bond_angles_degrees": [97.9, 106.1, 108.0, 112.4, 113.9, 118.8], "iao_charge": 0.39, "iao_charge_in_the_clean_stack": -0.06}], "new_bonds_angstrom": {"Si5–Si128": 2.39, "Si5–N258": 1.77, "Si109–N258": 1.81, "Si120–N258": 1.67}, "broken_bonds_angstrom": {"Si5–Si120": 3.13, "Si109–Si120": 2.83}, "largest_move_of_a_host_atom_angstrom": {"within 5 Å": 0.85, "beyond": 0.62}, "included_correction_for_periodic_images_eV": 0.07}, {"charge": "0", "net_spin_moment_mu_B": 1, "atoms": [{"atom": "N258", "bonds_angstrom": {"Si120": 1.727, "Si5": 1.75, "Si109": 1.77}, "bond_angles_degrees": [117.5, 119.7, 122.6], "iao_charge": -1.06}, {"atom": "Si120", "bonds_angstrom": {"O256": 1.645, "N258": 1.727, "Si107": 2.345}, "bond_angles_degrees": [108.6, 111.9, 118.8], "iao_charge": 0.86, "iao_charge_in_the_clean_stack": 0.48}, {"atom": "Si5", "bonds_angstrom": {"O226": 1.632, "N258": 1.75, "Si128": 2.393, "Si111": 2.4}, "bond_angles_degrees": [102.3, 105.5, 107.8, 112.4, 113.2, 115.3], "iao_charge": 0.98, "iao_charge_in_the_clean_stack": 1.03}, {"atom": "Si109", "bonds_angstrom": {"N258": 1.77, "Si119": 2.318, "Si91": 2.363, "Si98": 2.371}, "bond_angles_degrees": [98.6, 105.3, 109.2, 111.1, 111.3, 121.4], "iao_charge": 0.43, "iao_charge_in_the_clean_stack": -0.06}], "new_bonds_angstrom": {"Si5–Si128": 2.39, "Si5–N258": 1.75, "Si109–N258": 1.77, "Si120–N258": 1.73}, "broken_bonds_angstrom": {"Si5–Si120": 2.97, "Si109–Si120": 3.07}, "largest_move_of_a_host_atom_angstrom": {"within 5 Å": 0.83, "beyond": 0.59}, "hirshfeld_spins": {"Si120": 0.49, "Si107": 0.1}, "hyperfine_couplings_MHz": [{"atom": "Si120", "isotope": "Si-29", "isotropic": -550.9, "principal_values": [-673.6, -492.0, -487.1]}, {"atom": "Si107", "isotope": "Si-29", "isotropic": -120.2, "principal_values": [-142.9, -109.7, -107.9]}, {"atom": "O256", "isotope": "O-17", "isotropic": -42.7, "principal_values": [-57.2, -36.2, -34.7]}, {"atom": "Si96", "isotope": "Si-29", "isotropic": -25.9, "principal_values": [-32.1, -23.5, -22.2]}], "localised_orbitals": [{"eV": 0.06, "spin": "up", "filling": 1.0, "share_on_the_near_atoms": 0.71, "largest_shares": {"Si120": 0.36, "Si107": 0.12}}], "included_correction_for_periodic_images_eV": 0.0, "near_atoms_angstrom": {"N258": [0.0, 0.0, 0.0], "Si120": [-1.38, 1.01, 0.27], "Si5": [1.4, 0.25, 1.02], "Si109": [0.09, -1.16, -1.34], "O226": [0.87, 0.77, 2.48], "O256": [-2.75, 0.13, 0.47], "Si119": [0.72, -3.03, -0.13], "Si128": [2.43, -1.91, 1.01], "Si107": [-1.36, 2.74, -1.32], "Si91": [1.79, -0.49, -2.83], "Si111": [3.02, 1.74, 0.06], "Si98": [-1.8, -1.61, -2.7], "Si153": [0.08, 1.86, 3.36], "Si102": [3.65, 0.19, -1.6], "O215": [-1.47, 1.44, 3.49], "Si100": [0.59, 3.17, -2.6], "Si115": [-4.2, -0.36, -0.22]}}, {"charge": "−1", "net_spin_moment_mu_B": 0, "atoms": [{"atom": "N258", "bonds_angstrom": {"Si120": 1.628, "Si5": 1.631}, "bond_angles_degrees": [140.0], "iao_charge": -1.15}, {"atom": "Si5", "bonds_angstrom": {"N258": 1.631, "O226": 1.654, "Si111": 2.414, "Si128": 2.436}, "bond_angles_degrees": [99.5, 100.9, 111.3, 112.4, 115.7, 117.5], "iao_charge": 1.01, "iao_charge_in_the_clean_stack": 1.03}, {"atom": "Si120", "bonds_angstrom": {"N258": 1.628, "O256": 1.677, "Si109": 2.359, "Si107": 2.365}, "bond_angles_degrees": [104.2, 108.4, 108.7, 111.2, 111.4, 112.9], "iao_charge": 1.0, "iao_charge_in_the_clean_stack": 0.48}], "new_bonds_angstrom": {"Si5–Si128": 2.44, "Si5–N258": 1.63, "Si120–N258": 1.63}, "broken_bonds_angstrom": {"Si5–Si120": 3.06}, "largest_move_of_a_host_atom_angstrom": {"within 5 Å": 0.91, "beyond": 0.56}, "included_correction_for_periodic_images_eV": 0.08}], "higher_forms_with_the_passivant": {"charge +1": {"r²SCAN": [{"eV_higher": 1.36, "net_spin_moment_mu_B": 0, "new_bonds_angstrom": {"Si5–N258": 1.79, "Si119–N258": 1.83, "Si128–N258": 1.69}, "broken_bonds_angstrom": {"Si119–Si128": 2.69}}, {"eV_higher": 1.47, "net_spin_moment_mu_B": 0, "new_bonds_angstrom": {"Si5–N258": 1.67, "Si111–N258": 1.86, "Si128–N258": 1.85}, "broken_bonds_angstrom": {"Si5–Si111": 3.07}}, {"eV_higher": 1.93, "net_spin_moment_mu_B": 0, "new_bonds_angstrom": {"Si5–N258": 1.8, "Si123–Si128": 2.59, "Si128–N258": 1.85, "Si131–N258": 1.65}, "broken_bonds_angstrom": {"Si123–Si131": 3.52}}]}, "charge 0": {"r²SCAN": [{"eV_higher": 0.14, "net_spin_moment_mu_B": 1, "new_bonds_angstrom": {"Si5–Si128": 2.41, "Si5–N258": 1.74, "Si109–N258": 1.79, "Si120–N258": 1.71}, "broken_bonds_angstrom": {"Si5–Si120": 3.23, "Si109–Si120": 2.68}}, {"eV_higher": 1.12, "net_spin_moment_mu_B": 1, "new_bonds_angstrom": {"Si5–N258": 1.66, "Si128–N258": 1.67}}, {"eV_higher": 1.18, "net_spin_moment_mu_B": 1, "new_bonds_angstrom": {"Si5–N258": 1.74, "Si119–N258": 1.83, "Si128–N258": 1.72}}, {"eV_higher": 1.22, "net_spin_moment_mu_B": 1, "new_bonds_angstrom": {"Si5–Si153": 2.33, "Si5–N258": 1.66, "Si120–O226": 1.61, "Si128–N258": 1.67}, "broken_bonds_angstrom": {"Si5–Si120": 3.18, "Si153–O226": 2.76}}, {"eV_higher": 1.25, "net_spin_moment_mu_B": 1, "new_bonds_angstrom": {"Si5–N258": 1.72, "Si111–N258": 1.81, "Si128–N258": 1.82}, "broken_bonds_angstrom": {"Si5–Si111": 3.28}}, {"eV_higher": 1.35, "net_spin_moment_mu_B": 1, "new_bonds_angstrom": {"Si5–N258": 1.69, "Si111–N258": 1.88, "Si128–N258": 1.77}}, {"eV_higher": 1.7, "net_spin_moment_mu_B": 1, "new_bonds_angstrom": {"Si5–N258": 1.73, "Si123–Si128": 2.59, "Si128–N258": 1.94, "Si131–N258": 1.69}, "broken_bonds_angstrom": {"Si123–Si131": 3.64}}]}, "charge −1": {"HSE06": [{"eV_higher": 0.04, "net_spin_moment_mu_B": 0, "new_bonds_angstrom": {"Si5–Si128": 2.41, "Si5–N258": 1.72, "Si98–Si120": 2.62, "Si109–N258": 1.77, "Si120–N258": 1.75}, "broken_bonds_angstrom": {"Si5–Si120": 3.3, "Si89–Si98": 2.64, "Si109–Si120": 2.67}}], "r²SCAN": [{"eV_higher": 0.18, "net_spin_moment_mu_B": 0, "new_bonds_angstrom": {"Si5–Si128": 2.42, "Si5–N258": 1.73, "Si109–N258": 1.78, "Si120–N258": 1.75}, "broken_bonds_angstrom": {"Si5–Si120": 3.29, "Si109–Si120": 2.66}}, {"eV_higher": 0.27, "net_spin_moment_mu_B": 0, "new_bonds_angstrom": {"Si5–Si128": 2.4, "Si5–N258": 1.74, "Si109–N258": 1.76, "Si120–N258": 1.79}, "broken_bonds_angstrom": {"Si5–Si120": 2.94, "Si109–Si120": 3.17}}, {"eV_higher": 0.39, "net_spin_moment_mu_B": 0, "new_bonds_angstrom": {"Si5–N258": 1.64, "Si128–N258": 1.66}}, {"eV_higher": 0.53, "net_spin_moment_mu_B": 0, "new_bonds_angstrom": {"Si5–Si153": 2.32, "Si5–N258": 1.64, "Si120–O226": 1.61, "Si128–N258": 1.66}, "broken_bonds_angstrom": {"Si5–Si120": 3.19, "Si153–O226": 2.73}}]}}, "charges_tried_and_not_held_with_the_passivant": {"r²SCAN": {"+3": "a hole lay in the stack's own filled states, wholly or in part", "+2": "a hole lay in the stack's own filled states, wholly or in part"}}, "run_times": ["r²SCAN relaxation in our DFT code, 13 runs (256 to 257 atoms): 65 to 368 s each on 16 vCPUs (AMD EPYC).", "search of the defect's forms with the learned potential PET-MAD, 4 runs (256 to 257 atoms): 298 to 521 s each on 16 vCPUs (AMD EPYC).", "r²SCAN single point with a search for lower states in our DFT code, 2 runs (256 to 257 atoms): 113 to 127 s each on 16 vCPUs (AMD EPYC).", "r²SCAN rough single points on the proposed forms in our DFT code, 6 runs (256 to 257 atoms): 35 to 101 s each on 16 vCPUs (AMD EPYC, AMD EPYC 9755, Intel Xeon, Intel Xeon 6975P-C).", "relaxations with a learned potential, and not DFT, 8 runs (256 to 257 atoms): 3 to 10 s each on one shared H100.", "HSE06 relaxation in our DFT code (257 atoms): 22 s on one H200.", "HSE06 single point with a search for lower states in our DFT code (257 atoms): 37 s on one H200.", "HSE06 relaxation in our DFT code (256 atoms): 215 s on 16 vCPUs (AMD EPYC).", "HSE06 single point with a search for lower states in our DFT code (256 atoms): 448 s on 32 vCPUs (AMD EPYC).", "HISS single point with a search for lower states in our DFT code (256 atoms): 455 s on 32 vCPUs (AMD EPYC).", "HISS single point with a search for lower states in our DFT code (257 atoms): 46 s on one H200.", "TASK single point with a search for lower states in our DFT code, 2 runs (256 to 257 atoms): 110 to 122 s each on 16 vCPUs (AMD EPYC).", "r²SCAN relaxation in our DFT code, 27 runs (257 atoms): 12 to 26 s each on one H100.", "r²SCAN single point with a search for lower states in our DFT code, 3 runs (257 atoms): 12 to 15 s each on one H100.", "HSE06 relaxation in our DFT code, 4 runs (257 atoms): 16 to 24 s each on one H100.", "HSE06 single point with a search for lower states in our DFT code, 3 runs (257 atoms): 35 to 47 s each on one H100.", "HISS single point with a search for lower states in our DFT code, 3 runs (257 atoms): 49 to 60 s each on one H100.", "TASK single point with a search for lower states in our DFT code, 3 runs (257 atoms): 12 to 14 s each on one H100."]}